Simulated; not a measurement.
{"formula": "Mg6Sn3Bi", "space_group": "Cmc2_1", "property": "relaxed structure and formation energy", "method": {"name": "r²SCAN", "program": "dft", "known_error": "On alloys and other crystals with few anions or none in our tests, it missed measured formation enthalpies by 0.05 eV per atom and volumes by 1.5% on average. Its competing phases and elements may have used any of our builds. Put on one zero, their energies agreed within 0.13 meV per atom in nine of ten, but about one magnetic run in fifty ended in another state."}, "notes": ["The values with spin–orbit coupling rest on a further run, with no atom moved. All the others leave it out.", "The hull is built from a list of measured and predicted phases of these elements, in the same method. Most of those were relaxed by a learned potential and then loosely by DFT, which in a few left the potential's cell as it was.", "Without spin–orbit coupling, which lowers free atoms of Tl, Pb, Bi and Po, the cohesive energy is too high.", "The states at the Fermi level are averaged over about 0.1 eV.", "A label such as Mg1 counts that element's sites, in the structure's order.", "The formation energy is relative to hcp Mg, grey Sn and rhombohedral Bi.", "Our list of phases has no other structure of this formula, so none was compared.", "r²SCAN puts grey tin, the reference for Sn, about 0.1 eV per atom too far below white tin, the metal (against the real difference in Mehl et al., arXiv:2010.07168). So a metal's formation energy can be about 0.1 eV too high for each Sn atom, as our fit to measured intermetallics also finds, with a wide scatter. That changes its energy above the hull only where elemental Sn is a competing phase."], "structure": {"cell": {"a": 9.504, "b": 15.385, "c": 7.329}, "sites": [["Mg", "4a", 0, 0.0417, 0], ["Mg", "4a", 0, 0.261, 0.1689], ["Mg", "8b", 0.1799, 0.4866, 0.1102], ["Mg", "8b", 0.2057, 0.2906, 0.5149], ["Sn", "4a", 0, 0.411, 0.3771], ["Sn", "8b", 0.1566, 0.1123, 0.3384], ["Bi", "4a", 0, 0.203, 0.7957]], "relaxed_in": "r²SCAN", "before_relaxation": {"source": "a calculated one from the Alexandria database", "space_group": "Cmc2_1", "cell": {"a": 9.564, "b": 15.418, "c": 7.327}, "sites": [["Mg", "4a", 0, 0.0402, 0], ["Mg", "4a", 0, 0.268, 0.1587], ["Mg", "8b", 0.1867, 0.4825, 0.1197], ["Mg", "8b", 0.2139, 0.2941, 0.5024], ["Sn", "4a", 0, 0.4144, 0.3894], ["Sn", "8b", 0.1573, 0.116, 0.3392], ["Bi", "4a", 0, 0.2006, 0.7802]]}}, "values": {"formation_energy_eV_per_atom": -0.137, "energy_above_hull_meV_per_atom": 120, "cohesive_energy_eV_per_atom": 2.37, "band_gap_eV": 0.0, "states_at_fermi_level_per_eV_per_atom": 0.34, "unenhanced_sommerfeld_coefficient_mJ_per_K2_per_mol_of_atoms": 0.8, "density_g_per_cm3": 4.41, "volume_Å3_per_atom": 26.79, "magnetic_order": "none", "formation_energy_with_spin_orbit_eV_per_atom": -0.138, "band_gap_with_spin_orbit_eV": 0.0, "states_at_fermi_level_with_spin_orbit_per_eV_per_atom": 0.29, "dimensions_of_bonding": 3, "is_polar": true, "nearest_neighbours_Å": {"Mg–Sn": 2.77, "Mg–Bi": 2.88}, "neighbours": {"Mg1": "1 Bi at 2.90 Å, 4 Sn (2 at 3.04 and 2 at 3.09 Å) and 2 Mg at 3.26 Å", "Mg2": "3 Sn (1 at 2.77 and 2 at 3.00 Å), 1 Bi at 2.88 Å and 4 Mg (2 at 3.12 and 2 at 3.23 Å)", "Mg3": "4 Sn at 2.85 to 2.99 Å and 3 Mg (1 at 3.26, 1 at 3.42 and 1 at 3.51 Å)", "Mg4": "3 Sn (1 at 2.88, 1 at 3.07 and 1 at 3.09 Å), 3 Mg (1 at 3.12, 1 at 3.23 and 1 at 3.51 Å) and 2 Bi at 3.14 and 3.23 Å", "Sn1": "7 Mg (1 at 2.77, 2 at 2.85 and 4 at 2.88 Å)", "Sn2": "7 Mg at 2.95 to 3.09 Å and 1 Sn at 2.98 Å", "Bi": "6 Mg at 2.88 to 3.23 Å"}, "shortest_distances_of_other_pairs_Å": {"Sn–Bi": 3.92}, "lowest_mixture_of_other_formulas": [{"formula": "Mg2Sn", "space_group": "Fm-3m", "share_of_atoms": 0.675, "formation_energy_eV_per_atom": -0.26, "structure_is_from": "the Materials Project"}, {"formula": "Mg3Bi2", "space_group": "Ia-3", "share_of_atoms": 0.25, "formation_energy_eV_per_atom": -0.324, "structure_is_from": "the Materials Project"}, {"formula": "Sn", "share_of_atoms": 0.075}], "energy_above_that_mixture_meV_per_atom": 120}, "notes_on_the_results": {"notes": ["DFT reaches this structure both by itself and after a learned potential has taken the relaxation's first steps. No distortion of lower symmetry was looked for, except any that an order of spins or orbitals brings, so the crystal may be unstable against one.", "No moments survive from a start with parallel spins."]}, "run_times": {"relaxation_and_ground_state": ["The learned potential PET-MAD, first guess at the structure, which DFT may not use (20 atoms): 18 s on 4 vCPUs (AMD EPYC).", "r²SCAN single point, 3 runs (20 atoms): from 39 s (72 k-points, light settings) to 78 s (3×3×3 k-mesh, spin-polarised) on 4 vCPUs (Intel Xeon), summing to 2.9 min.", "r²SCAN single point, 2 runs (20 atoms): 30 s (72 k-points, spin-polarised, light settings) and 44 s (192 k-points) on 16 vCPUs (Intel Xeon).", "r²SCAN relaxation, 2 runs (20 atoms): 21 s (36 k-points, 5 steps) and 46 s (72 k-points, 6 steps) on 16 vCPUs (Intel Xeon).", "r²SCAN single point with band energies (20 atoms, 90 k-points, bands at 96 k-points): 58 s on 16 vCPUs (Intel Xeon).", "r²SCAN single point with density of states (20 atoms, 36 k-points, 288-point k-mesh for the density of states): 33 s on 16 vCPUs (Intel Xeon).", "r²SCAN+SOC single point with density of states (20 atoms, 36 k-points, 288-point k-mesh for the density of states): 93 s on 16 vCPUs (Intel Xeon).", "Together these used 99 vCPU-minutes."]}}